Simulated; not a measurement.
{"formula": "Mg5Se4S", "space_group": "Immm", "property": "quasiparticle band gap", "method": {"name": "G₀W₀ from r²SCAN, without phonons or spin–orbit coupling, but for the values that name the coupling", "program": "dft", "known_error": "In our tests on 44 semiconductors without heavy atoms, none an oxide, G₀W₀ from r²SCAN missed the measured band gap by 0.15 eV on average, and was more often too wide."}, "notes": ["For the gap with spin–orbit coupling, each band edge is moved as the coupling moves it in r²SCAN.", "Excitons absorb light below this gap: by some tens of meV in a covalent semiconductor, by up to several tenths of an eV in an oxide, and by 1 to 4 eV where molecular ions or separate groups, such as NO₂⁻ or VO₄³⁻, hold them.", "The DFT code gives the quasiparticle levels, and our own scripts extrapolate them in plane waves and k-points and interpolate them onto a denser mesh of k-points.", "Coordinates of k are in the reciprocal axes of the conventional cell."], "caution": "Some of these results are doubtful; see the notes after them.", "values": {"band_gap_eV": 3.6, "gap_type": "indirect, but nearly direct", "valence_top_at": "zone-boundary point k = (0, 0, 1)", "conduction_bottom_at": "zone-boundary point k = (0.5, 0, 0.5)", "least_direct_gap_eV": 3.64, "least_direct_gap_at": "zone-boundary point k = (0, 0, 1)", "numerical_error_eV": 0.07, "quasiparticle_weight_at_valence_top": 0.8, "quasiparticle_weight_at_conduction_bottom": 0.82, "gap_between_the_same_states_in_r²SCAN_eV": 2.5, "gap_between_the_same_states_with_bare_exchange_eV": 8.4, "band_gap_with_spin_orbit_eV": 3.54, "valence_top_with_spin_orbit_at": "Γ", "least_direct_gap_with_spin_orbit_eV": 3.6}, "structure": {"cell": {"a": 3.83, "b": 5.422, "c": 19.167}, "sites": [["Mg", "2a", 0, 0, 0], ["Mg", "4i", 0, 0, 0.2016], ["Mg", "4i", 0, 0, 0.4055], ["Se", "4j", 0.5, 0, 0.0991], ["Se", "4j", 0.5, 0, 0.302], ["S", "2d", 0.5, 0, 0.5]], "relaxed_in": "r²SCAN", "starting_structure": "a calculated one from the Alexandria database"}, "ground_state": {"method": "r²SCAN", "program": "dft", "energy_above_hull_meV_per_atom": 17, "band_gap_eV": 2.5, "magnetic_order": "none"}, "notes_on_the_results": {"notes": ["Other k-points, in another valley or along a flat band, lie so near an edge in energy that whether the gap is direct is too close to tell. Taken at face value, the valence band is 0.03 eV lower at Γ than at the zone-boundary point k = (0, 0, 1), and the conduction band is 0.04 eV higher at the zone-boundary point k = (0, 0, 1) than at the zone-boundary point k = (0.5, 0, 0.5).", "In r²SCAN the conduction-band bottom is at the zone-boundary point k = (0, 0, 1), where G₀W₀'s band is too near its own bottom to tell which is lower.", "On 40 k-points, with the screening and the empty bands cut off at 100 eV, G₀W₀'s gap is an unconverged 3.26 eV. Extrapolating the mesh, from 15 and 40 points, changes that by +0.01 eV. Extrapolating the basis, by runs with harder PAW files and cutoffs of up to 260 eV on a coarser mesh, and by a remainder that is fitted to higher cutoffs in small cells, changes it by +0.33 eV. An edge lies between the mesh's points, where the correction is interpolated. The numerical error is about ±0.07 eV, mostly from the basis."]}, "run_times": {"this_property": ["G₀W₀@r²SCAN quasiparticle energies with their ground state, 4 runs (10 atoms): from 15 s (2×2×2 k-mesh, 512 bands, 100 eV screening cutoff) to 44 s (2×2×2 k-mesh, 1,018 bands, 165 eV screening cutoff) on 4 vCPUs (AMD EPYC), summing to 1.7 min.", "G₀W₀@r²SCAN quasiparticle energies with their ground state, 2 runs (10 atoms): 15 s (40 k-points, 512 bands, 100 eV screening cutoff) and 43 s (2×2×2 k-mesh, 1,955 bands, 260 eV screening cutoff) on 16 vCPUs (AMD EPYC).", "r²SCAN single point with band energies (10 atoms, 48 k-points, bands at 12 k-points): 8 s on 4 vCPUs (AMD EPYC).", "r²SCAN+SOC single point with band energies (10 atoms, 48 k-points, with a search for the band edges over many further k-points): 5 s on 16 vCPUs (AMD EPYC).", "Together these used 24 vCPU-minutes."]}}